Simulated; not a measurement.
{"material": "amorphous Al₃₄La₂₆Hf₂₅Lu₁₅ oxide", "family": "amorphous high-κ oxides", "design": {"base": "Al", "second": "Lu", "second_percent": 15, "third": "Hf", "third_percent": 25, "fourth": "La", "fourth_percent": 26, "nitrogen": 0}, "nominal_atomic_percent": {"Al": 12.95, "Hf": 9.52, "La": 9.9, "Lu": 5.71, "O": 61.9}, "method": "One cell of this glass, which learned potentials quenched from the melt and DFT then relaxed. One cell's values scatter about the glass's. Springs kept the hot anions from pairing. So fast a quench leaves more disorder than a real glass has, and the composition may really crystallise or unmix. VASP then calculated the cells in r²SCAN+rVV10 at one k-point, without spin. A cell counts as relaxed if no force is over 0.15 eV/Å. A learned potential proposes how the ions follow a strain or a field, and directions in which it slides are pinned. That can leave one cell's modulus a fifth too high. The moduli are Voigt's averages, an upper bound. Neighbours are counted within 1.32 times the cation's usual distance to its three nearest anions, and their means are over the cations. The mean bond length averages each kind of bond's median. The formation energy is from the elements' crystals and molecules, whose runs had their own cutoff and k-meshes, with no correction. The electrons' responses are plain r²SCAN's. The spectrum is of independent electrons on a finer mesh, with the empty bands raised by HSE06's shift. Tauc's line is fitted where α is 30,000 to 200,000 per cm, and no gap is given where it ends well below the cells' lowest transitions. The index is at 633 nm, from ε∞ in a finite field, with that spectrum's dispersion.", "check_against_measurements": {"summary": "Against measurements on dense films and bulk glasses of oxides and oxynitrides, this method's mean error, and its root-mean-square error in a change, were: density 1% low and 5% (45 cases); Young's modulus 18% low and 21% (29 cases); index 1% high and 3% (34 cases); dielectric constant κ 3% low and 37% (76 cases); Tauc gap 13% low and 23% (31 cases, and 1 with no value). Over amorphous materials of all sorts, they were 1% high and 2% for 50 bond lengths, and 1% high and 13% for 53 coordination numbers. No formation energy or thermal conductivity was compared.", "properties": {"density": {"bar": "met", "least_change_taken_as_resolved": "12%"}, "Young's modulus": {"bar": "missed, with an error in a change of 21% (23% among films), against a bar of 11% and 64% for predicting no change", "least_change_taken_as_resolved": "26%"}, "refractive index": {"bar": "missed, with an error in a change of 4.1% among films, against a bar of 3.5% and 19% for predicting no change", "least_change_taken_as_resolved": "7%"}, "dielectric constant κ": {"bar": "missed, with an error in a change of 37% (45% among films), against a bar of 15% and 90% for predicting no change", "least_change_taken_as_resolved": "57%"}, "Tauc gap": {"bar": "missed, with an error in a change of 23%, against a bar of 9% and 39% for predicting no change", "least_change_taken_as_resolved": "26%"}, "mean bond length": {"bar": "missed, with an error in a change of 2.7% among films, against a bar of 2% and 22% for predicting no change", "least_change_taken_as_resolved": "4%"}, "mean coordination number": {"bar": "missed, with an error in a change of 13% (15% among films), against a bar of 10% and 69% for predicting no change", "least_change_taken_as_resolved": "17%"}}}, "atoms_in_the_cell": {"Al": 13, "Hf": 10, "La": 10, "Lu": 5, "O": 62}, "density_g_per_cm3": 6.666, "youngs_modulus_gpa": 113.885, "mean_coordination": 5.789, "mean_bond_length_angstrom": 2.179, "formation_energy_ev_per_atom": -3.607, "static_dielectric_constant": 16.295, "refractive_index": 1.934, "tauc_gap_ev": 5.693, "bulk_modulus_gpa": 107.455, "shear_modulus_gpa": 43.029, "electronic_dielectric_constant": 3.65, "hse06_gap_between_levels_at_gamma_ev": 5.309, "failures": [], "structure_from_the_learned_potential": {"cubic_cell_side_angstrom": 11.055, "positions_angstrom": {"Al": [[5.395, 5.575, 1.99], [8.876, 0.181, 3.299], [6.618, 6.966, 4.749], [10.211, 2.878, 0.038], [3.654, 7.923, 5.438], [0.53, 4.02, 4.406], [5.994, 0.031, 3.758], [8.833, 1.317, 8.834], [9.24, 4.404, 8.725], [7.826, 5.805, 10.896], [4.999, 8.586, 3.162], [10.118, 5.0, 2.003], [7.397, 4.279, 6.387]], "Hf": [[0.762, 1.428, 2.414], [2.759, 0.966, 10.371], [7.804, 8.465, 9.352], [3.619, 7.465, 0.004], [10.365, 10.461, 0.213], [1.588, 2.871, 7.406], [10.921, 9.133, 3.575], [4.181, 9.882, 8.296], [8.573, 9.669, 5.793], [2.52, 6.576, 8.041]], "La": [[2.97, 0.515, 5.133], [5.821, 3.313, 9.95], [6.381, 1.284, 6.842], [11.026, 7.111, 10.694], [7.955, 8.197, 1.814], [0.598, 9.793, 7.642], [10.156, 6.567, 5.902], [7.366, 3.196, 2.869], [4.235, 4.291, 5.284], [6.153, 11.034, 0.094]], "Lu": [[1.788, 4.14, 10.524], [4.25, 2.361, 2.041], [2.022, 6.354, 2.709], [9.918, 1.99, 6.003], [2.812, 9.924, 1.954]], "O": [[0.306, 3.913, 6.175], [2.419, 4.57, 8.248], [10.012, 0.469, 2.017], [2.013, 8.095, 0.964], [0.697, 7.215, 7.759], [6.117, 2.173, 0.927], [4.529, 0.689, 9.436], [9.329, 3.49, 1.439], [2.887, 8.977, 6.66], [2.107, 4.667, 4.022], [2.564, 1.747, 3.105], [9.601, 0.286, 4.858], [8.73, 5.15, 7.18], [6.042, 3.608, 7.324], [4.554, 11.028, 6.754], [3.189, 2.555, 6.345], [8.196, 7.616, 5.027], [7.405, 0.927, 2.895], [2.404, 10.382, 9.136], [9.454, 2.757, 8.055], [3.442, 6.349, 6.226], [0.65, 5.396, 1.298], [3.513, 2.95, 0.013], [0.45, 7.319, 3.783], [8.915, 9.48, 3.52], [0.007, 2.403, 3.971], [6.412, 9.658, 2.666], [6.787, 7.308, 10.764], [1.596, 2.228, 9.306], [3.841, 7.863, 9.034], [3.309, 7.857, 3.666], [0.74, 2.66, 0.83], [5.372, 8.135, 5.094], [5.069, 4.184, 3.009], [3.914, 0.41, 0.97], [7.146, 1.438, 9.27], [5.209, 1.644, 4.136], [4.273, 10.248, 3.644], [6.054, 6.936, 2.968], [2.145, 6.262, 10.108], [1.278, 10.523, 3.424], [10.587, 8.991, 5.623], [3.845, 5.916, 1.246], [10.206, 4.962, 3.772], [6.912, 10.64, 5.252], [10.425, 8.848, 1.478], [8.327, 9.752, 10.875], [4.532, 8.708, 1.279], [9.054, 6.161, 1.192], [10.789, 9.328, 9.719], [1.279, 0.029, 0.655], [8.551, 8.621, 7.518], [7.974, 2.887, 5.423], [6.072, 9.521, 9.055], [7.87, 4.377, 9.816], [8.965, 6.745, 9.649], [10.603, 4.244, 9.936], [6.541, 5.31, 5.236], [6.588, 4.947, 0.91], [0.853, 1.069, 6.722], [8.896, 0.28, 7.374], [9.767, 1.275, 10.365]]}}, "structure_relaxed_by_dft": {"cubic_cell_side_angstrom": 11.033, "positions_angstrom": {"Al": [[5.389, 5.567, 1.976], [8.838, 0.162, 3.312], [6.601, 6.948, 4.734], [10.205, 2.857, 0.027], [3.648, 7.951, 5.411], [0.521, 4.021, 4.394], [5.981, 0.058, 3.767], [8.835, 1.273, 8.822], [9.22, 4.366, 8.703], [7.799, 5.788, 10.87], [5.015, 8.592, 3.136], [10.108, 4.985, 1.988], [7.382, 4.272, 6.378]], "Hf": [[0.733, 1.417, 2.415], [2.737, 0.97, 10.366], [7.759, 8.441, 9.341], [3.657, 7.467, 11.005], [10.335, 10.424, 0.229], [1.59, 2.874, 7.392], [10.89, 9.11, 3.579], [4.163, 9.896, 8.285], [8.541, 9.614, 5.788], [2.509, 6.572, 8.011]], "La": [[2.951, 0.513, 5.134], [5.818, 3.27, 9.941], [6.383, 1.28, 6.852], [11.017, 7.11, 10.656], [7.955, 8.168, 1.821], [0.569, 9.795, 7.619], [10.142, 6.548, 5.905], [7.372, 3.209, 2.885], [4.229, 4.289, 5.288], [6.124, 10.989, 0.126]], "Lu": [[1.801, 4.148, 10.51], [4.232, 2.36, 2.055], [2.044, 6.352, 2.671], [9.913, 1.975, 5.977], [2.792, 9.894, 1.955]], "O": [[0.301, 3.92, 6.166], [2.434, 4.57, 8.215], [9.968, 0.446, 2.024], [2.032, 8.079, 0.943], [0.68, 7.203, 7.753], [6.106, 2.148, 0.941], [4.509, 0.709, 9.415], [9.332, 3.466, 1.436], [2.853, 9.029, 6.595], [2.1, 4.663, 4.005], [2.53, 1.743, 3.107], [9.607, 0.247, 4.849], [8.708, 5.137, 7.178], [6.029, 3.595, 7.314], [4.566, 11.014, 6.735], [3.188, 2.554, 6.332], [8.188, 7.574, 4.991], [7.389, 0.954, 2.928], [2.381, 10.369, 9.138], [9.416, 2.724, 8.031], [3.437, 6.375, 6.195], [0.662, 5.373, 1.276], [3.518, 2.957, 0.02], [0.483, 7.307, 3.782], [8.886, 9.439, 3.523], [11.009, 2.408, 3.967], [6.422, 9.671, 2.646], [6.699, 7.255, 10.7], [1.594, 2.232, 9.285], [3.831, 7.871, 8.967], [3.323, 7.873, 3.629], [0.752, 2.641, 0.827], [5.374, 8.136, 5.082], [5.049, 4.199, 3.013], [3.891, 0.413, 0.972], [7.147, 1.403, 9.254], [5.184, 1.668, 4.143], [4.286, 10.25, 3.634], [6.039, 6.933, 2.954], [2.18, 6.268, 10.072], [1.265, 10.497, 3.427], [10.549, 8.953, 5.626], [3.853, 5.914, 1.217], [10.177, 4.964, 3.755], [6.909, 10.627, 5.245], [10.41, 8.807, 1.482], [8.287, 9.71, 10.89], [4.552, 8.717, 1.254], [9.034, 6.137, 1.188], [10.722, 9.316, 9.688], [1.258, 0.023, 0.667], [8.472, 8.544, 7.491], [7.964, 2.886, 5.411], [6.036, 9.516, 9.053], [7.853, 4.364, 9.793], [8.933, 6.754, 9.671], [10.585, 4.228, 9.903], [6.524, 5.291, 5.22], [6.602, 4.92, 0.933], [0.87, 1.067, 6.699], [8.938, 0.219, 7.38], [9.769, 1.252, 10.346]]}}, "run_times": ["melt and quench on the learned potential PET-MAD-S 1.6 (with VASP's single points, to correct its pressure), 6 runs (97 to 102 atoms): 5,426 to 6,473 s each on 4 vCPUs (AMD EPYC).", "r²SCAN+rVV10 relaxation in VASP, 6 runs (97 to 102 atoms): 920 to 6,415 s each on 16 vCPUs (AMD EPYC, Intel Xeon).", "r²SCAN response to a field in VASP, 4 runs (97 to 102 atoms): 1,838 to 2,781 s each on 16 vCPUs (AMD EPYC, Intel Xeon).", "r²SCAN+rVV10 force constants in VASP, 4 runs (97 to 102 atoms): 1,444 to 3,724 s each on 16 vCPUs (AMD EPYC).", "r²SCAN+rVV10 elastic constants in VASP, 6 runs (97 to 102 atoms): 2,029 to 3,920 s each on 16 vCPUs (AMD EPYC, Intel Xeon).", "HSE06 levels in VASP, 4 runs (97 to 102 atoms): 193 to 536 s each on 16 vCPUs (AMD EPYC).", "r²SCAN optical spectrum in VASP, 4 runs (97 to 102 atoms): 761 to 1,606 s each on 16 vCPUs (AMD EPYC)."]}